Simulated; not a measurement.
{"formula": "Ba3AgGa", "space_group": "C2/m", "property": "orbital make-up of the electronic states", "method": {"name": "r²SCAN, with Löwdin's projections of the states", "program": "our DFT code", "known_error": "In our tests on 61 crystals, our DFT code and VASP agreed within 0.05 eV on a centre and 1 point on a share nine times in ten, but another choice of orbitals often changes a share by 10 to 60% of itself, and typically moves a centre by 0.1 eV, or by 0.3 for an early metal's d and 0.7 for a metal's p."}, "notes": ["Our DFT code projects the states on free atoms' orbitals, made orthogonal by Löwdin's method, and our own script averages over energy, so counts and shares are approximate.", "A shell's centre is the mean energy of the middle 80% of its filled states, over all its element's atoms, and its marks are the means around their 10% and 90% points. Its count includes its share of the bonds, so a formally empty shell has one too.", "Energies are from the Fermi level, and states are counted down to −12 eV, or −17 for Ba 5p, Ga 4s and Ga 4p. A shell may have gaps between its marks, so its centre is a mean and needn't be a level. Weight in a distant band can pull a mark far out, and the centre too.", "Densities of states are of both spins, and are converged to about 5%, except beside narrow peaks and in dips. Those at the Fermi level are averaged over about 0.1 eV, so beside a steep edge they take in its tail.", "The rest of the states lies in shells that aren't named, such as most elements' outer s, or in no orbital, as between the atoms. Most metals' empty p shells aren't projected on, so their neighbours' counts and shares take in part of that weight.", "The empty d shell of Ba is projected on for the shares, and not for the counts.", "The d shell of Ba is wide enough to take in part of the neighbours' states, so its weight at the Fermi level can be too high.", "These states are calculated without spin–orbit coupling, which would split Ba 5p.", "The remaining notes are on the crystal's structure and ground state.", "r²SCAN can give a metal moments that are too large, or that the real one lacks, and can choose the wrong order."], "structure": {"cell": {"a": 23.782, "b": 4.454, "c": 8.283, "beta": 99.82}, "sites": [["Ba", "4i", 0.0136, 0, 0.2491], ["Ba", "4i", 0.1831, 0, 0.1431], ["Ba", "4i", 0.359, 0, 0.3555], ["Ag", "4i", 0.4331, 0, -0.0023], ["Ga", "4i", 0.2444, 0, 0.5725]], "relaxed_in": "r²SCAN", "starting_structure": "a calculated one from the Alexandria database"}, "values": {"filled_shells": {"Ba 5p": {"electrons_per_atom": 6.0, "centre_eV": -14.47, "lower_mark_eV": -14.7, "upper_mark_eV": -14.3}, "Ag 4d": {"electrons_per_atom": 9.9, "centre_eV": -4.93, "lower_mark_eV": -5.2, "upper_mark_eV": -4.7}, "Ga 4s": {"electrons_per_atom": 1.4, "centre_eV": -5.94, "lower_mark_eV": -7.7, "upper_mark_eV": -2.8}, "Ga 4p": {"electrons_per_atom": 2.8, "centre_eV": -1.72, "lower_mark_eV": -6.9, "upper_mark_eV": -0.4}}, "states_at_the_fermi_level_per_eV_per_atom": 0.8, "mean_states_per_eV_per_atom_in_ranges_from_the_fermi_level": {"−1.5 to 0 eV": 0.67, "−0.3 to 0 eV": 0.82, "0 to 0.3 eV": 0.82, "0 to 1.5 eV": 1.15}, "shares_at_the_fermi_level_percent": {"Ba 5d": 70, "Ga 4p": 10, "Ga 4s": 1, "the rest": 19}, "states_at_the_fermi_level_per_eV_per_atom_of_its_element": {"Ba 5d": 0.93, "Ag 4d": 0.017, "Ga 4s": 0.039, "Ga 4p": 0.41}}, "ground_state": {"method": "r²SCAN", "program": "our DFT code", "energy_above_hull_meV_per_atom": 43, "magnetic_order": "ferromagnetic", "kind_of_order_is_decided_in_this_method": false}, "notes_on_the_results": {"notes": ["Within 1.5 eV of the Fermi level the density of states, per eV and atom and averaged over about 0.1 eV, is highest (1.42) at +1.40 eV. Within 1.5 eV of the Fermi level it is lowest (0.54) at the lower end of that range."]}, "run_times": {"this_property": ["Our DFT code, r²SCAN single point with density of states, 2 runs (10 atoms, 320 k-points, 1,800-point k-mesh for the density of states, spin-polarised): 28 to 47 min each on 16 vCPUs (AMD EPYC).", "Of these, the runs added for the analysis of the shells (methods run: r²SCAN) used 13 vCPU-hours.", "Of these, the runs added for the analysis of the Fermi level (methods run: r²SCAN) used 7.5 vCPU-hours.", "A calculation may also rest on runs that weren't added for it."]}}